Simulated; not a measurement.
{"property": "binding of a point defect to a dislocation", "host": "GaP", "host_structure": "zinc-blende", "dislocation": "Lomer edge dislocation", "burgers_vector": "1/2⟨110⟩, 3.86 Å long", "line": "⟨110⟩", "glide_plane": "{001}", "core": "Ga core", "form": "5/7 ring (rings as seen along the line)", "defect": "C in place of Ga", "series": ["Substitutes for Ga, and its vacancy, at the Lomer edge dislocation (Ga core) in GaP, by defect", "C in place of Ga at the dislocations of GaP, by dislocation"], "definition": "The defect's energy in the perfect crystal less that at its best place found at the core, each over the same cell without it, so that a positive value means attraction. The defect is defined by the atoms added and removed, and may take any shape. The main value has the Fermi level at the middle of each method's own gap, and on each side the charge that HSE06 makes stable there, among those found. The cores' own bands keep their filling. The guest has left its site and is bonded to Ga, as when it changes places with a neighbour, both at the core and in the perfect crystal. No start had the guest and that neighbour far apart, which may be lower still.", "cell": "A periodic cell of 560 atoms, 15.4 Å long along the line, has two straight dislocations of opposite sign. Each lies 19 Å from the nearest other, and the cell was strained to cancel its mean stress, except along the line. The two cores are chemically unlike, and can carry opposite charges, which shifts each one's electrostatic potential. One dislocation takes the defect.", "method": "Plane-wave PAW DFT in our DFT code, at 0 K, with no vibrations or spin–orbit coupling. Every run has a cutoff of 330 eV (the middle of its fade, and below the program's default for many elements) and Gaussian smearing of 0.01 eV. r²SCAN relaxed the structures, at its own lattice. The values in HSE06 and a dielectric-dependent r²SCAN hybrid (10.7% exact exchange, which is 1/ε∞ in r²SCAN) are single points on those. Each supercell's energy follows our DFT code's search for lower electronic states, magnetic ones included. The reference is a perfect supercell of 576 atoms with the same length along the line. Forces are under 0.02 eV/Å, at the k-point (¼, ¼, ¼). Charged cells have Kumagai and Oba's correction, with r²SCAN's static permittivity (a mean of 11.4), and the two cells are aligned by the potential at the atoms farthest from the cores. A charge counts only where our own test finds its carriers bound to the defect, and not spread through the cell or along a core. A carrier that only a hybrid's own relaxation would trap is missed.", "search": "At the core the learned potential PET-MAD made 54 relaxations, from unlike sites and from random leaps. At each charge of the main search another learned potential relaxed 34 starts. DFT relaxed 15 structures: the lowest of those and some sites picked for their strain or bonding, and at other charges its own lowest and some with a bond opened, and some in which the guest had changed places with a neighbour, on selected bonds only. The perfect crystal was searched likewise, with 12 in DFT, some from such a change of places.", "known_errors": "This kind of calculation missed its small check against measurements. In Si, r²SCAN binds neutral O 44% and neutral B 90% more strongly than measured, and neutral Au 53% more weakly, though measurements average over sites. A weaker check of sites, mostly against images of nitride alloys, passed with 9 of 10: in eight cases in GaN, AlN and diamond (four from one experiment) r²SCAN puts the solute on the observed side of the core, as its size alone would, and in GaN it picks the dislocation that gathers more Al, but not the one that gathers more Mg. Binding energies in other hosts, and the charge levels, are unchecked. In 15 repeats, a cell with 1.8 times the atoms changed r²SCAN's binding by 0.025 eV (3%) on average, and by up to 0.08 eV (20%) for a charged dopant in GaAs. In 5, a longer line changed it by 0.016 eV (1%) on average. In 29 random cases, two searches from different seeds, one twice as wide and neither with exchanges of atoms, gave main values within 0.05 eV in 25. For a vacancy and an interstitial in SiC they differed by 0.6 and 0.7 eV (19 and 66%). In 6 cases the energy at some charge differed by over 0.1 eV, so the other charges and the levels are less sure. On 67 bindings in 14 semiconductors, r²SCAN in VASP differed by 0.024 eV (2%) on average, and at most by 0.18 eV (43%), for Cu in InP. That leaves out five in which VASP ended in another spin state, and those in which it gave no value. In 58 tests of r²SCAN, PBEsol and RPBE on small cells, these settings gave forces within 0.5% of those at 600 eV with the default cores.", "doubts": ["A charged defect's binding here includes the electrostatic potential of a charged line, which depends on the distance to the other core, and in a real crystal on its screening.", "Some of these results are doubtful; see the notes after them."], "charge": {"at_the_core": 1, "in_the_perfect_crystal": 1}, "binding_energy_eV": {"r²SCAN": 2.45, "HSE06": 2.55, "dielectric-dependent r²SCAN hybrid": 2.54}, "agreement": "All find attraction. They span 0.10 eV, or 4% of their mean size.", "by_charge": {"+1": {"r²SCAN at the core": "1 P + 3 Ga at 1.80–2.10 Å, 0.0 μB", "r²SCAN in the perfect crystal": "1 P + 3 Ga at 1.82–2.14 Å, 0.0 μB", "binding_eV": {"r²SCAN": 2.45, "HSE06": 2.55}}, "0": {"r²SCAN at the core": "leaves electrons in a band", "r²SCAN in the perfect crystal": "1 P + 3 Ga at 1.83–2.12 Å, 1.0 μB"}, "−1": {"r²SCAN at the core": "leaves electrons in a band", "r²SCAN in the perfect crystal": "3 P at 1.82–1.83 Å, 0.0 μB"}}, "charge_levels": {"about": "Transitions between the charges that count, in eV above the perfect crystal's valence edge, so with no shallow, hydrogen-like ones. HSE06 has only the charges that r²SCAN makes stable, or nearly so, in or near its gap, at the core or in the crystal. The core's are given only within the window in which the clean core stays neutral, as judged by the clean array's bands and by opening a bond to trap two carriers.", "r²SCAN": {"crystal's_gap": 1.85, "in_the_perfect_crystal": {"+1/0": 1.11, "0/−1": 1.2}, "window": [0.34, 1.14], "at_the_core": "none found", "binding_eV_with_the_Fermi_level_at_the_window's_ends": [2.45, 2.42]}, "HSE06": {"crystal's_gap": 2.23, "in_the_perfect_crystal": {"+1/−1": 1.46}, "window": [0.5, 1.59], "at_the_core": "none found", "binding_eV_with_the_Fermi_level_at_the_window's_ends": [2.55, 2.28]}}, "by_place": {"about": "r²SCAN's binding at each unlike place that it relaxed, with the charge +1 there and in the perfect crystal. In the crystal the guest has changed places with a neighbour, so a place where it has kept its site is omitted, unless that is the best. Where the guest has left its site, x and y are its own, and the volume is that site's. ", "columns": ["x from the core's middle (Å)", "y", "the clean site's volume (% over the crystal's)", "nearest atoms", "binding (eV)"], "rows": [[0.0, -5.6, -10.6, "1 P + 3 Ga at 1.80–2.10 Å", 2.45], [1.7, -3.0, 3.7, "1 P + 3 Ga at 1.80–2.14 Å", 2.43], [-1.6, -3.2, -10.6, "1 P + 3 Ga at 1.76–2.12 Å", 2.29], [2.6, -0.3, 3.7, "1 P + 3 Ga at 1.85–2.21 Å", 1.74]]}, "structures_in_r²SCAN": {"about": "Of the main states. Atoms are given in Å from the guest, with z along the line, and at the core y normal to {001}. The crystal's nearest neighbours are 2.36 Å apart. A Löwdin charge depends on its basis, and suits only a comparison of the two places.", "clean_core": {"period_ang": 3.86, "in_7.71_ang_of_line": {"rings_of_3_4_5_or_7_atoms": {"5": 4, "7": 4}, "atoms_without_their_four_usual_neighbours": {"Ga bonded to 1 Ga and 3 P": 4}}, "shortest_and_longest_bonds_ang": {"Ga–P": [2.27, 2.62], "Ga–Ga": [2.42, 2.42]}, "least_and_greatest_bond_angle_deg": [99, 133]}, "at_the_core": {"ang_from_the_core's_middle": 5.6, "side": "the extra half-plane's (compressed)", "clean_site's_Voronoi_volume_percent_over_the_crystal's": -10.6, "clean_site's_neighbours": {"P": 4}, "electron's_potential_energy_at_the_clean_site_over_the_far_atoms'_eV": 0.84, "nearest_atoms": "1 P + 3 Ga at 1.80–2.10 Å", "ang_off_its_site": 2.08, "host_atoms_that_moved_over_0.3_bonds": 1, "Lowdin_charge_e": -0.78, "moment_added_to_the_cell_muB": 0.0, "charge_correction_eV": 0.07, "shape": "The guest has left its site and is bonded to Ga, as when it changes places with a neighbour. The clean site is the one that it has left.", "atoms": ["C 0.00 0.00 0.00", "P 0.00 1.02 1.48", "Ga -1.67 -1.17 -0.13", "Ga 1.67 -1.17 -0.14", "Ga 0.00 1.05 -1.82", "P -1.65 2.45 1.67", "P 1.65 2.45 1.67", "P 0.00 -0.05 3.47", "P -1.90 -2.63 1.68", "P 1.90 -2.63 1.68", "P 3.70 -0.02 -0.21", "P -3.70 -0.02 -0.21", "P 1.73 2.54 -2.10", "P -1.73 2.54 -2.10", "P -1.87 -2.56 -2.04", "P 1.87 -2.56 -2.04", "P 0.00 -0.08 -3.93", "Ga -1.21 3.84 -0.24", "Ga 1.21 3.84 -0.24", "Ga -3.64 1.25 1.71", "Ga 3.64 1.25 1.71"]}, "in_the_perfect_crystal": {"nearest_atoms": "1 P + 3 Ga at 1.82–2.14 Å", "ang_off_its_site": 2.14, "host_atoms_that_moved_over_0.3_bonds": 1, "Lowdin_charge_e": -0.74, "moment_added_to_the_cell_muB": 0.0, "charge_correction_eV": 0.07, "shape": "The guest has left its site and is bonded to Ga, as when it changes places with a neighbour.", "atoms": ["C 0.00 0.00 0.00", "P 0.00 -1.81 0.00", "Ga 1.96 0.84 0.00", "Ga -0.98 0.84 -1.70", "Ga -0.98 0.84 1.70", "P -2.07 -2.80 0.00", "P 1.04 -2.80 1.80", "P 1.04 -2.80 -1.80", "P -3.28 0.24 -1.90", "P 3.28 0.24 -1.90", "P -3.28 0.24 1.90", "P 3.28 0.24 1.90", "P 0.00 0.24 -3.80", "P 0.00 0.24 3.80", "P -1.08 3.25 1.88", "P -1.08 3.25 -1.88", "P 2.17 3.25 0.00"]}}, "notes_on_the_results": {"doubts": ["So whatever happens over about 5 Å from a core may owe more to the cell than to a lone dislocation."]}, "run_times": ["r²SCAN relaxation of the host alone in the dipole's cell, with a search for lower electronic states, in our DFT code (560 atoms): 37 s on one H200.", "a search of a defect's sites and shapes, with the learned potential PET-MAD, 2 runs (560 to 576 atoms): 317 to 367 s each on 16 vCPUs (AMD EPYC 9755).", "r²SCAN relaxation of the defect in the dipole's cell, with a search for lower electronic states, in our DFT code, 15 runs (560 atoms): 41 to 97 s each on one H100.", "relaxations with a learned potential, and not DFT, 7 runs (560 to 576 atoms): 5 to 7 s each on one shared H100.", "r²SCAN relaxation of the host after the guest has left, in the dipole's cell, with a search for lower electronic states, in our DFT code (560 atoms): 48 s on one H100.", "HSE06 single point of the defect in the dipole's cell, with a search for lower electronic states, in our DFT code (560 atoms): 85 s on one H100.", "HSE06 single point of the host alone in the dipole's cell, with a search for lower electronic states, in our DFT code (560 atoms): 84 s on one H200.", "r²SCAN relaxation of carriers that the clean core traps, in the dipole's cell, with a search for lower electronic states, in our DFT code (560 atoms): 41 s on one H200.", "HSE06 single point of carriers that the clean core traps, in the dipole's cell, with a search for lower electronic states, in our DFT code (560 atoms): 81 s on one H100.", "r²SCAN relaxation of carriers that the clean core traps, in the dipole's cell, with a search for lower electronic states, in our DFT code (560 atoms): 63 s on one H100.", "dielectric-dependent r²SCAN hybrid single point of the defect in the dipole's cell, with a search for lower electronic states, in our DFT code (560 atoms): 109 s on one H100.", "dielectric-dependent r²SCAN hybrid single point of the host alone in the dipole's cell, with a search for lower electronic states, in our DFT code (560 atoms): 104 s on one H200.", "r²SCAN relaxation of the host alone in the perfect supercell, with a search for lower electronic states, in our DFT code (576 atoms): 35 s on one H200.", "r²SCAN relaxation of the defect in the perfect supercell, with a search for lower electronic states, in our DFT code, 12 runs (576 atoms): 42 to 150 s each on one H100.", "HSE06 single point of the defect in the perfect supercell, with a search for lower electronic states, in our DFT code, 3 runs (576 atoms): 86 to 100 s each on one H100.", "HSE06 single point of the host alone in the perfect supercell, with a search for lower electronic states, in our DFT code (576 atoms): 79 s on one H200.", "dielectric-dependent r²SCAN hybrid single point of the defect in the perfect supercell, with a search for lower electronic states, in our DFT code (576 atoms): 120 s on one H100.", "dielectric-dependent r²SCAN hybrid single point of the host alone in the perfect supercell, with a search for lower electronic states, in our DFT code (576 atoms): 112 s on one H200."]}